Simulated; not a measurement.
{"formula": "LiNiCo2F8", "space_group": "Cmmm", "property": "relaxed structure and formation energy", "method": {"name": "r²SCAN+U (U = 2.4 eV on Ni and 2.3 eV on Co)", "program": "dft", "known_error": "On oxides and halides with a U in our tests, it missed measured formation enthalpies by 0.03 eV per atom and volumes by 1% on average. Its competing phases and elements may have used any of our builds. Put on one zero, their energies agreed within 0.13 meV per atom in nine of ten, but about one magnetic run in fifty ended in another state."}, "notes": ["A learned potential took the relaxation's first steps, and DFT finished it. No distortion of lower symmetry was looked for, except any that an order of spins or orbitals brings, so the crystal may be unstable against one.", "The hull is built from a list of measured and predicted phases of these elements, in the same method. Most of those were relaxed by a learned potential and then loosely by DFT, which in a few left the potential's cell as it was.", "The energies of the metals with a U, and of O₂, F₂ and Cl₂, each have a shift that is fitted to measured formation enthalpies.", "In our tests on fluorides of Cr and Co, the method favoured the metal's higher valence by about 0.2 eV per metal atom, which bears on the energy above the hull.", "The states at the Fermi level are averaged over about 0.1 eV.", "A label such as F1 counts that element's sites, in the structure's order.", "The formation energy is relative to bcc Li, Ni's fitted energy, Co's fitted energy and F₂'s fitted energy.", "Our list of phases has no other structure of this formula, so none was compared.", "r²SCAN+U can choose the wrong magnetic order, or give one to a crystal that really has none."], "caution": "Some of these results are doubtful; see the notes after them.", "structure": {"cell": {"a": 6.443, "b": 6.557, "c": 6.2}, "sites": [["Li", "2a", 0, 0, 0], ["Ni", "2d", 0, 0, 0.5], ["Co", "4l", 0, 0.5, 0.2455], ["F", "4i", 0, 0.3077, 0], ["F", "4j", 0, 0.3057, 0.5], ["F", "8o", 0.2024, 0, 0.2562]], "relaxed_in": "r²SCAN+U (U = 2.4 eV on Ni and 2.3 eV on Co)", "before_relaxation": {"source": "a calculated one from the Alexandria database", "space_group": "Cmmm", "cell": {"a": 6.512, "b": 6.674, "c": 6.25}, "sites": [["Li", "2a", 0, 0, 0], ["Ni", "2d", 0, 0, 0.5], ["Co", "4l", 0, 0.5, 0.2455], ["F", "4i", 0, 0.3094, 0], ["F", "4j", 0, 0.3066, 0.5], ["F", "8o", 0.203, 0, 0.2551]]}}, "values": {"formation_energy_eV_per_atom": -2.413, "energy_above_hull_meV_per_atom": 16, "band_gap_eV": 0.0, "states_at_fermi_level_per_eV_per_atom": 0.52, "unenhanced_sommerfeld_coefficient_mJ_per_K2_per_mol_of_atoms": 1.23, "density_g_per_cm3": 4.25, "volume_Å3_per_atom": 10.91, "magnetic_order": "ferrimagnetic", "kind_of_order_is_decided_in_this_method": true, "net_moment_μB_per_formula_unit": 5.0, "dimensions_of_bonding": 3, "is_polar": false, "nearest_neighbours_Å": {"Co–F": 1.92, "Ni–F": 2.0, "Li–F": 2.02}, "neighbours": {"Li": "6 F (2 at 2.02 and 4 at 2.06 Å) [LiF₆ octahedron, angles 79 to 101°]", "Ni": "6 F at 2.00 Å [NiF₆ octahedron, angles 82 to 98°]", "Co": "6 F (2 at 1.92, 2 at 1.98 and 2 at 2.03 Å) [CoF₆ octahedron, angles 78 to 101°]", "F1": "2 Co at 1.98 Å and 1 Li at 2.02 Å", "F2": "1 Ni at 2.00 Å and 2 Co at 2.03 Å", "F3": "1 Co at 1.92 Å, 1 Ni at 2.00 Å and 1 Li at 2.06 Å"}, "shortest_distances_of_other_pairs_Å": {"Co–Co": 3.04, "Li–Ni": 3.1, "Li–Co": 3.56, "Ni–Co": 3.59}, "lowest_mixture_of_other_formulas": [{"formula": "LiCo2F6", "space_group": "P4_2nm", "share_of_atoms": 0.75, "formation_energy_eV_per_atom": -2.469, "structure_is_by_analogy": true}, {"formula": "NiF2", "space_group": "P4_2/mnm", "share_of_atoms": 0.25, "formation_energy_eV_per_atom": -2.309, "structure_is_from": "the Materials Project"}], "energy_above_that_mixture_meV_per_atom": 16}, "notes_on_the_results": {"notes": ["Through its 6 F, Li shares edges with 2 Ni, and corners with 8 Co. Through its 6 F, Ni shares edges with 2 Li, and corners with 8 Co. Through its 6 F, Co shares edges with 2 Co, and corners with 4 Li and 4 Ni.", "Occupations of the d shells' natural orbitals, out of 1 for each spin, with U = 2.3 eV on Co and 2.4 eV on Ni: Ni, majority 1.00 × 3, 0.99 × 2 and minority 1.00 × 3, 0.11, 0.10; Co, majority 1.00 × 4, 0.99 and minority 1.00, 0.59, 0.18, 0.12, 0.06.", "The electrons with a U may settle in several states, and this is the lowest that a search found in this cell.", "Any gap is under 0.05 eV. Its Fermi level lies about 0.2 eV above a gap of about 1.0 eV, with 1 electron between them for every 12 atoms, and about 0.2 eV below a gap of about 2.0 eV, with 1 hole between them for every 12 atoms.", "The crystal comes out as a metal with its U, which suits insulators: a U favours moments, and an order of charges or orbitals that would open a gap can be missed."]}, "run_times": {"relaxation_and_ground_state": ["The learned potential PET-OMat, first guess at the structure, which DFT may not use (12 atoms): 9 s on 4 vCPUs (Intel Xeon).", "r²SCAN+U single point, 12 runs (12 atoms): from 7 s (36 k-points, spin-polarised, light settings) to 41 s (150 k-points, spin-polarised, light settings) on 4 vCPUs (Intel Xeon), summing to 3.4 min.", "r²SCAN+U single point, 14 runs (spin-polarised): from 8 s (24 atoms, 75 k-points, light settings) to 51 s (24 atoms, 96 k-points, light settings) on 16 vCPUs, summing to 4.1 min.", "r²SCAN+U search for the lowest filling of the orbitals, 2 runs (12 atoms, 32 k-points, spin-polarised, light settings): 12 to 61 s each on 4 vCPUs (Intel Xeon).", "r²SCAN+U relaxation, 3 runs (spin-polarised): from 23 s (12 atoms, 300 k-points, 6 steps) to 32 s (12 atoms, 300 k-points, 5 steps) on 16 vCPUs (Intel Xeon), summing to 80 s.", "r²SCAN+U single point with band energies, 2 runs (12 atoms, 640 k-points, spin-polarised): 21 s (bands at 11 k-points) and 26 s (bands at 272 k-points) on 16 vCPUs (Intel Xeon).", "Together these used 2.0 vCPU-hours."]}}